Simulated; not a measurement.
{"formula": "Zr2TiNi3PdAs4", "space_group": "Pm", "property": "plasma frequency and Fermi velocity", "method": {"name": "r²SCAN", "program": "The DFT code and BoltzTraP2 26.3.1", "known_error": "In our tests on 28 metals, its plasma frequencies missed the measured ones by 13% in the median and were mostly too high, most of all in the magnets Fe and FeSn, at 1.7 and 2.6 times the measured."}, "notes": ["BoltzTraP2 interpolated the bands from 819 irreducible k-points. The sums over the Fermi surface are at 300 K, without spin–orbit coupling. The plasma frequency is Drude's, unscreened. All electrons are taken to have one mean free path λ, which isn't calculated. Correlations that make electrons heavier are left out."], "caution": "Some of these results are doubtful; see the notes after them.", "values": {"plasma_frequency_eV": 0.94, "rms_fermi_velocity_1e5_m_per_s": 1.96, "resistivity_times_mean_free_path_1e-16_ohm_m2": 117, "lowest_plasma_frequency_eV": 0.63, "highest_plasma_frequency_eV": 1.12, "resistivity_times_mean_free_path_along_best_axis_1e-16_ohm_m2": 78.8, "resistivity_times_mean_free_path_along_worst_axis_1e-16_ohm_m2": 246}, "structure": {"cell": {"a": 6.365, "b": 3.782, "c": 7.312, "beta": 90.59}, "sites": [["Zr", "1a", 0, 0, 0], ["Zr", "1b", 0.0653, 0.5, 0.3744], ["Ti", "1a", 0.5087, 0, 0.8644], ["Ni", "1a", 0.4002, 0, 0.2412], ["Ni", "1a", 0.9034, 0, 0.6246], ["Ni", "1b", 0.6856, 0.5, 0.1226], ["Pd", "1b", 0.1747, 0.5, 0.7456], ["As", "1a", 0.3235, 0, 0.5544], ["As", "1a", 0.7627, 0, 0.3161], ["As", "1b", 0.3131, 0.5, 0.068], ["As", "1b", 0.7669, 0.5, 0.7893]], "relaxed_in": "r²SCAN", "starting_structure": "a calculated one from the Open Quantum Materials Database"}, "ground_state": {"method": "r²SCAN", "program": "dft", "energy_above_hull_meV_per_atom": 43, "magnetic_order": "none"}, "notes_on_the_results": {"notes": ["The plasma frequency is 1.12 eV along b, 1.00 at 17° from the normal to the ab plane and 0.63 at 17° from a, with a root mean square of 0.94. On their own k-mesh, these sums have 0.14 states per eV and atom at the Fermi level.", "The resistivity times λ is 78.8 × 10⁻¹⁶ Ω m² along b, 113 at 19° from the normal to the ab plane and 246 at 19° from a, with a harmonic mean of 117.", "In this method it has few carriers, whose number rests on a slight overlap of the bands, so these figures are only rough."]}, "run_times": {"this_property": ["r²SCAN single point with band energies, 5 runs (11 atoms, 252 k-points): from 22 s (bands at 124 k-points) to 48 s (bands at 819 k-points) on 16 vCPUs (AMD EPYC), summing to 2.5 min.", "BoltzTraP2, band interpolation and Boltzmann transport, 3 runs (11 atoms, 5 bands): from 2 s (124 irreducible k-points) to 5 s (819 irreducible k-points) on 4 vCPUs (AMD EPYC), summing to 9 s.", "Together these used 41 vCPU-minutes."]}}